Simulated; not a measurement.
{"formula": "La3Au2Ge2", "space_group": "C2/m", "property": "Bader charges", "method": {"name": "r²SCAN, with Bader's analysis of the density", "program": "our DFT code", "known_error": "In our tests on over 100 crystals, our DFT code's and VASP's mean charges of an element differed by 0.01 e in the median, and by about 0.3 e at most, in perchlorates, where our DFT code's match a calculation with all the electrons."}, "notes": ["Sites are numbered by element in the order of the structure's list, and are given only where an element's atoms differ by 0.05 e or more.", "A Bader charge is not an oxidation state: in a salt it's usually smaller, and in an alloy it also counts how the atoms share the space.", "Our own script averages the atoms' charges, and gives any maximum of the density on a bond between two like atoms of a non-metal or metalloid to those atoms.", "Electrons between the atoms, as in an electride, count as an atom's unless the density has a maximum there.", "The values leave out spin–orbit coupling."], "values": {"mean_charges_e": {"La": 1.5, "Au": -1.07, "Ge": -1.17}, "charges_of_unlike_sites_e": {"La1": 1.6, "La2": 1.44}, "mean_basin_volumes_Å3": {"La": 23.9, "Au": 26.9, "Ge": 29.7}}, "structure": {"cell": {"a": 11.286, "b": 4.583, "c": 7.571, "beta": 109.08}, "sites": [["La", "2a", 0, 0, 0], ["La", "4i", 0.1737, 0, 0.6423], ["Au", "4i", 0.3221, 0, 0.0742], ["Ge", "4i", 0.4557, 0, 0.6447]], "relaxed_in": "r²SCAN", "starting_structure": "a calculated one from the Alexandria database"}, "ground_state": {"method": "r²SCAN", "program": "our DFT code", "energy_above_hull_meV_per_atom": 56, "magnetic_order": "none"}, "run_times": {"this_property": ["Our DFT code, r²SCAN single point with Bader charges (7 atoms, 576 k-points): 15 s on 16 vCPUs (AMD EPYC)."]}}